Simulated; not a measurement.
{"formula": "GeSiON2", "space_group": "Cm", "property": "Bader charges", "method": {"name": "r²SCAN, with Bader's analysis of the density", "program": "our DFT code", "known_error": "In our tests on over 100 crystals, our DFT code's and VASP's mean charges of an element differed by 0.01 e in the median, and by about 0.3 e at most, in perchlorates, where our DFT code's match a calculation with all the electrons."}, "notes": ["Sites are numbered by element in the order of the structure's list, and are given only where an element's atoms differ by 0.05 e or more.", "A Bader charge is not an oxidation state: in a salt it's usually smaller, and in an alloy it also counts how the atoms share the space.", "Our own script averages the atoms' charges, and gives any maximum of the density on a bond between two like atoms of a non-metal or metalloid to those atoms.", "The remaining notes are on the crystal's structure and ground state.", "The gap in r²SCAN is typically 20 to 30% too narrow, by our tests."], "values": {"mean_charges_e": {"Ge": 2.29, "Si": 3.25, "O": -1.5, "N": -2.02}, "charges_of_unlike_sites_e": {"O1": -1.29, "O2": -1.7, "N1": -1.91, "N2": -2.14}, "mean_basin_volumes_Å3": {"Ge": 8.1, "Si": 3.1, "O": 18.0, "N": 16.9}}, "structure": {"cell": {"a": 5.623, "b": 9.077, "c": 4.987, "beta": 90.49}, "sites": [["Ge", "4b", 0, 0.1781, 0], ["Si", "4b", 0.195, 0.3266, 0.4952], ["O", "2a", 0.1119, 0, 0.9485], ["O", "2a", 0.6585, 0, 0.4212], ["N", "4b", 0.2124, 0.2989, 0.8346], ["N", "4b", 0.4633, 0.2734, 0.354]], "relaxed_in": "r²SCAN", "starting_structure": "a calculated one from the Materials Project"}, "ground_state": {"method": "r²SCAN", "program": "our DFT code", "energy_above_hull_meV_per_atom": 51, "magnetic_order": "none"}, "run_times": {"this_property": ["Our DFT code, r²SCAN single point with Bader charges (10 atoms, 300 k-points): 34 s on 4 vCPUs (AMD EPYC)."]}}